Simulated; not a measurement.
{"step": "CH3C(CH2)CH3* → CH3C(CH)CH3* + H*", "face": "Ru(0001)", "about": "Part of a network of reactions for the thermal atomic layer deposition of Ru on itself. The slab was cut from the crystal at rev-vdW-DF2's lattice (a = 2.711, c = 4.276 Å), and is 6.4 Å thick, with its lowest 50% of atoms held. In rev-vdW-DF2's tests of this slab with Cl, CO and an adatom, a finer k-mesh than the energies' moved an energy of adsorption by up to 0.01 eV (0.5%), a wider cell (where the site was the same) by 0.01 eV (0.6%), and more held layers by 0.07 eV (3.3%), where the percentages are of those energies' mean size.", "method": "Plane-wave PAW DFT in our DFT code. rev-vdW-DF2 made the structures and vibrations, from starts that learned potentials proposed, and r²SCAN+rVV10, optB88-vdW and RPBE are single points on those structures. optB88-vdW is close kin to rev-vdW-DF2, so their agreement shows little, and RPBE has no dispersion, so it binds large fragments too weakly. A star marks what is adsorbed. Each fragment is alone in its cell on a clean face, where a film that grows is crowded and rough. Energies are electronic, with no zero-point energy unless they say so. The slab is Ru64, with its lowest 32 atoms held, in a cell of 1.02 nm² by 22.5 Å, with a dipole correction. Its k-mesh is 2×2 shifted for structures and 3×3 shifted for energies, which are extrapolated from a Gaussian smearing of 0.2 eV. Each energy had a search for lower electronic states. rev-vdW-DF2's also tested for a magnet, and the other methods have spin only where it found one. Wavenumbers are with the slab held still, so by the reduced mass the stretch of a bond to one of its atoms is too low, by up to about half where that atom is much the lighter. Reactants and products are each at their lowest found, and apart, from runs that aren't among those timed here. Free molecules and solids were relaxed in rev-vdW-DF2 too, in cells and meshes of their own, and each method has one cutoff for them and the slab. Atoms count as bonded within 1.22 times the sum of their covalent radii plus 0.1 Å, and hollows of different stacking aren't told apart.", "search": "The learned potential PET-MAD began 18 scans and 40 guesses with the bonds half made, and refined the lowest, which it also tried at 24 other places. Another learned potential climbed from 32 copies of the lowest tops. DFT tried 2 of the lowest paths, and a lower one may exist. Moves between sites and conformers are taken to be faster than the step. One calculator jumped between all these structures, which is the likely cause of any warning on its trajectory's energy.", "known_errors": ["Against 15 barriers of small molecules on Ru, Rh, Ir and NiAl, derived from measurements (three are those of functionals that match molecular beams, one of them RPBE), the mean absolute error was 0.41 eV (46% of the mean size) in rev-vdW-DF2, 0.50 (55%) in r²SCAN+rVV10, 0.35 (39%) in optB88-vdW and 0.16 (18%) in RPBE. On average rev-vdW-DF2 put the 7 from the gas 0.56 eV (77%) too low, the 5 splittings on the surface 0.29 eV (31%) too low and the 3 recombinations 0.28 eV (22%) too high. In rev-vdW-DF2, 29 differences between them of over 0.2 eV (0.87 on average) were 58% off, and 86% had the right sign. So rev-vdW-DF2 missed our pass mark (0.2 eV and 25%, with differences under 50% off and 85% right in sign). RPBE met it. Trends between faces are barely tested. No measured case had a halogen, a precursor or a large ligand, or was on Mo or a silicide.", "A random 162 steps were searched again on PET-MAD alone, about three times as hard and from another seed. In rev-vdW-DF2 its top was over 0.1 eV lower (about 14% of a typical barrier) in 24, and that much higher in 11. Only 10 of the lower ones were converged saddles that lead to the products, and those were at most 0.5 eV lower.", "As a test of the program alone, VASP made r²SCAN+rVV10 single points on the same structures for 1099 steps of smaller fragments without spin. Its barriers differed from our DFT code's by a mean 0.004 eV (0.6% of their mean size), and by at most 0.03."], "outcome": "The top is a saddle that was converged on DFT's forces, with a negative curvature along its mode. DFT relaxations from its two sides gave the structures before and after it. Those could stop at 0.05 eV/Å, so either may be a shelf and no true minimum.", "top_above_the_reactants_eV": {"rev-vdW-DF2": 0.24, "r²SCAN+rVV10": 0.24, "optB88-vdW": 0.3, "RPBE": 0.28, "range": "0.06 eV, 23% of their mean size (0.06 eV without RPBE)"}, "top_above_the_free_molecule_eV": {"rev-vdW-DF2": -1.24, "r²SCAN+rVV10": -1.56, "optB88-vdW": -1.05, "RPBE": 0.13, "range": "1.69 eV, 170% of their mean size (0.51 eV without RPBE)", "signs": "differ, but only by RPBE's"}, "reaction_energy_eV": {"rev-vdW-DF2": -0.37, "r²SCAN+rVV10": -0.4, "optB88-vdW": -0.31, "RPBE": -0.33, "range": "0.09 eV, 26% of their mean size (0.09 eV without RPBE)", "signs": "agree"}, "rates": {"about": "By transition-state theory, at kT/h over the highest in free energy of the top and the two sides, with no tunnelling, diffusion or count of equivalent paths. Where two fragments meet, a constant is per site, and is to be multiplied by both coverages. The adsorbate's atoms vibrate harmonically on a rigid slab, with imaginary modes and those under 50 cm⁻¹ raised to that, which understates the entropy of what is loosely bound.", "°C": [200, 300, 400], "forward": {"rev-vdW-DF2_zero_point_change_to_the_top_eV": -0.13, "rev-vdW-DF2_prefactor_over_the_top_at_300_°C_per_s": "7.1e+12", "log10_rate_constant_per_s": {"rev-vdW-DF2": [11.6, 11.9, 12.1], "r²SCAN+rVV10": [11.6, 11.9, 12.1], "optB88-vdW": [11.0, 11.4, 11.7], "RPBE": [11.3, 11.6, 11.8], "range": [0.6, 0.5, 0.4], "range_without_RPBE": [0.6, 0.5, 0.4]}}, "backward": {"rev-vdW-DF2_zero_point_change_to_the_top_eV": 0.0, "rev-vdW-DF2_prefactor_over_the_top_at_300_°C_per_s": "1.1e+13", "log10_rate_constant_per_s": {"rev-vdW-DF2": [6.6, 7.7, 8.6], "r²SCAN+rVV10": [6.2, 7.4, 8.3], "optB88-vdW": [6.6, 7.8, 8.6], "RPBE": [6.6, 7.8, 8.6], "range": [0.4, 0.4, 0.3], "range_without_RPBE": [0.4, 0.4, 0.3]}}, "from_the_gas": {"about": "Of an ideal gas that is trapped at every collision, and then either leaves or takes this step, on 15 sites a nm².", "collisions_per_site_and_s_at_10_Pa": [11000.0, 9800.0, 9000.0], "log10_chance_per_collision": {"rev-vdW-DF2": [0.0, 0.0, 0.0], "r²SCAN+rVV10": [0.0, 0.0, 0.0], "optB88-vdW": [0.0, 0.0, 0.0], "RPBE": [-4.7, -4.6, -4.5], "range": [4.7, 4.6, 4.5], "range_without_RPBE": [0.0, 0.0, 0.0]}}}, "in_rev-vdW-DF2": {"apart": {"CH3C(CH2)CH3*": "C to 3 Ru; H to 1 Ru (×2); C to 1 Ru", "CH3C(CH)CH3*": "C to 3 Ru; H to 1 Ru; C to 1 Ru", "H*": "H to 3 Ru"}, "along_the_path": {"before": {"eV_against_the_top_on_the_structures_mesh": -0.27, "parting_C1–H2_Å": 1.15, "bonded": "C to 3 Ru; H to 1 Ru; C to 1 Ru"}, "top": {"eV_against_the_top_on_the_structures_mesh": 0.0, "parting_C1–H2_Å": 1.57, "bonded": "C to 3 Ru; H to 1 Ru (×2); C to 1 Ru"}, "after": {"eV_against_the_top_on_the_structures_mesh": -0.6, "parting_C1–H2_Å": 3.06, "bonded": "C to 3 Ru; H to 3 Ru; H to 1 Ru; C to 1 Ru"}}, "at_the_top": {"bonds_to_the_slab_Å": {"C1–Ru(s)": [2.08, 2.14, 2.22], "H2–Ru(s)": [1.68], "H3–Ru(s)": [1.91], "C4–Ru(s)": [2.23]}, "own_bonds_Å": {"C1–H3": 1.18, "C1–C4": 1.45, "C4–C5": 1.51, "C4–C9": 1.51}, "bader_charge_e": -0.37, "bader_charges_e": {"C1": -0.37, "C4": -0.06, "C5": 0.02, "C9": 0.02}, "work_function_eV": {"clean": 5.3, "with_it": 4.54}, "d_band_centre_of_the_bonded_atoms_when_clean_eV": -1.46, "largest_move_of_a_slab_atom_Å": 0.1, "wavenumbers_cm-1": "819i 74 123 150 219 234 262 270 363 414 460 522 590 789 853 916 956 996 1026 1132 1236 1290 1336 1353 1374 1407 1419 1433 1792 2166 2784 2888 2893 2956 2990 2992", "structure_Å": "C1 0.00 0.00 1.49; H2 -0.18 1.53 1.76; H3 -1.03 -0.46 1.85; C4 1.11 -0.52 2.26; C5 0.89 -1.75 3.11; H6 1.81 -2.35 3.18; H7 0.59 -1.46 4.14; H8 0.10 -2.40 2.70; C9 2.12 0.43 2.85; H10 3.10 -0.05 2.98; H11 1.79 0.78 3.85; H12 2.26 1.35 2.25; Ru(s) 1.34 -0.88 0.07; Ru(s) -0.05 1.53 0.09; Ru(s) -1.42 -0.88 0.03"}}, "notes": ["No barrier was sought between the gas and its adsorbed state."], "run_times": ["a search for a fragment's poses with the learned potential PET-MAD (76 atoms): 147 s on 16 vCPUs (AMD EPYC).", "a search for a step's saddles with the learned potential PET-MAD (76 atoms): 702 s on 16 vCPUs (AMD EPYC).", "rev-vdW-DF2 search for a saddle and its ends in our DFT code, with the learned potential PET-MAD choosing the steps (76 atoms): 391 s on 16 vCPUs (AMD EPYC).", "rev-vdW-DF2 relaxation of a slab in our DFT code (64 atoms): 29 s on 16 vCPUs (AMD EPYC).", "rev-vdW-DF2 single point on a slab in our DFT code, with a search for lower electronic states, 3 runs (64 to 76 atoms): 16 to 310 s each on 16 vCPUs (AMD EPYC).", "r²SCAN+rVV10 single point on a slab in our DFT code, with a search for lower electronic states, 2 runs (64 to 76 atoms): 124 to 130 s each on 16 vCPUs (AMD EPYC).", "optB88-vdW single point on a slab in our DFT code, with a search for lower electronic states, 2 runs (64 to 76 atoms): 32 to 37 s each on 16 vCPUs (AMD EPYC).", "RPBE single point on a slab in our DFT code, with a search for lower electronic states, 2 runs (64 to 76 atoms): 24 to 47 s each on 16 vCPUs (AMD EPYC).", "searches for saddles and their ends with a learned potential, and not DFT (76 atoms): 15 s on one shared H100.", "rev-vdW-DF2 force constants of an adsorbate by finite differences in our DFT code, 2 runs (76 atoms): 468 to 604 s each on 16 vCPUs (AMD EPYC)."]}